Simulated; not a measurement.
{"formula": "Y2Mn2O7", "space_group": "Fd-3m", "property": "band gap and magnetic moments under pressure", "method": {"name": "r²SCAN+U (U = 1.7 eV on Mn), from cells of slightly less and more volume with the shape and atoms relaxed, at 0 K", "program": "dft", "known_error": "In our tests of r²SCAN on nine mostly stiff crystals without moments, the gap's dE/d ln V was on average 1.0 eV from the measured one and its dE/dP 7 meV per GPa, though a soft crystal's error per GPa can be many times that, and those tests say nothing of a magnet's slopes."}, "notes": ["The remaining notes are on the crystal's structure and ground state.", "In our tests on oxides, the gap in r²SCAN with a U missed measured ones by 0.5 eV on average, and was about as often too wide as too narrow.", "r²SCAN+U can choose the wrong magnetic order, or give one to a crystal that really has none."], "values": {"gap_slope_with_pressure_meV_per_GPa": 27.3, "gap_slope_with_log_volume_eV": -5.61, "least_direct_gap_slope_with_log_volume_eV": -6.22, "log_moment_slope_with_log_volume": 0.63, "hydrostatic_bulk_modulus_GPa": 205}, "structure": {"origin_choice": 2, "cell": {"a": 9.915}, "sites": [["Y", "16c", 0, 0, 0], ["Mn", "16d", 0.5, 0.5, 0.5], ["O", "8a", 0.125, 0.125, 0.125], ["O", "48f", 0.4218, 0.125, 0.125]], "relaxed_in": "r²SCAN+U (U = 1.7 eV on Mn)", "starting_structure": "a measured one from the Crystallography Open Database"}, "ground_state": {"method": "r²SCAN+U", "program": "dft", "energy_above_hull_meV_per_atom": 0, "band_gap_eV": 1.69, "magnetic_order": "ferromagnetic"}, "notes_on_the_results": {"notes": ["With 2% less and more volume (steps of 0.02 in ln V), and the shape and atoms relaxed, in the same magnetic order, the pressure changes by +4.30 and −3.92 GPa, which is a bulk modulus of 205 GPa.", "The r²SCAN+U gap changes by +114 meV when squeezed and by −111 meV when stretched, so dE/d ln V is −5.61 eV and dE/dP is 27.3 meV per GPa.", "The least direct gap changes by +125 meV when squeezed and by −124 meV when stretched, so its dE/d ln V is −6.22 eV and its dE/dP is 30.3 meV per GPa.", "The integral of the spin density's size, which is 0.62 μB per atom, changes by −1.20% when squeezed and by +1.33% when stretched, so d ln m/d ln V is 0.63. The net moment doesn't change."]}, "run_times": {"this_property": ["r²SCAN+U relaxation in a fixed cell, 3 runs (22 atoms, 6×6×6 k-mesh, spin-polarised): from 9 s (2 steps) to 17 s (3 steps) on 16 vCPUs (AMD EPYC), summing to 40 s.", "r²SCAN+U single point with band energies, 3 runs (22 atoms, 6×6×6 k-mesh, spin-polarised): from 7 s to 11 s (both of those: bands at 8 k-points) on 16 vCPUs (AMD EPYC), summing to 28 s.", "Together these used 18 vCPU-minutes."]}}